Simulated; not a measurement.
{"formula": "BaAs2Te4", "space_group": "Fdd2", "property": "Bader charges", "method": {"name": "r²SCAN+rVV10, with Bader's analysis of the density", "program": "our DFT code", "known_error": "In our tests on over 100 crystals, our DFT code's and VASP's mean charges of an element differed by 0.01 e in the median, and by about 0.3 e at most, in perchlorates, where our DFT code's match a calculation with all the electrons."}, "notes": ["Sites are numbered by element in the order of the structure's list, and are given only where an element's atoms differ by 0.05 e or more.", "A Bader charge is not an oxidation state: in a salt it's usually smaller, and in an alloy it also counts how the atoms share the space.", "Our own script averages the atoms' charges, and gives any maximum of the density on a bond between two like atoms of a non-metal or metalloid to those atoms.", "The values leave out spin–orbit coupling."], "caution": "The crystal's structure or ground state is in some doubt; see the notes after the results.", "structure": {"cell": {"a": 12.512, "b": 23.564, "c": 6.306}, "sites": [["Ba", "8a", 0, 0, 0], ["As", "16b", 0.1534, 0.0809, 0.592], ["Te", "16b", 0.0917, 0.1272, 0.2281], ["Te", "16b", 0.0878, 0.2235, 0.7593]], "relaxed_in": "r²SCAN+rVV10", "starting_structure": "a calculated one from the Alexandria database"}, "values": {"mean_charges_e": {"Ba": 1.42, "As": -0.02, "Te": -0.35}, "charges_of_unlike_sites_e": {"Te1": -0.2, "Te2": -0.5}, "mean_basin_volumes_Å3": {"Ba": 28.6, "As": 26.2, "Te": 37.9}}, "ground_state": {"method": "r²SCAN+rVV10", "program": "our DFT code", "energy_above_hull_meV_per_atom": 87, "magnetic_order": "none"}, "notes_on_the_results": {"notes": ["The remaining notes are on the crystal's structure and ground state.", "The crystal's relaxation moved far from the starting structure.", "In r²SCAN+rVV10, a gap as narrow as this crystal's is often half the real one, or less."]}, "run_times": {"this_property": ["Our DFT code, r²SCAN+rVV10 single point with Bader charges (14 atoms, 96 k-points): 25 s on 16 vCPUs (AMD EPYC)."]}}